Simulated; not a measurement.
{"formula": "CsGaSn2F8", "space_group": "P-1", "property": "Bader charges", "method": {"name": "r²SCAN, with Bader's analysis of the density", "program": "our DFT code", "known_error": "In our tests on over 100 crystals, our DFT code's and VASP's mean charges of an element differed by 0.01 e in the median, and by about 0.3 e at most, in perchlorates, where our DFT code's match a calculation with all the electrons."}, "notes": ["A Bader charge is not an oxidation state: in a salt it's usually smaller, and in an alloy it also counts how the atoms share the space.", "Our own script averages the atoms' charges, and gives any maximum of the density on a bond between two like atoms of a non-metal or metalloid to those atoms.", "The values leave out spin–orbit coupling.", "The remaining notes are on the crystal's structure and ground state.", "The gap of a halide in r²SCAN is typically 25 to 35% too narrow, by our tests."], "caution": "The crystal's structure or ground state is in some doubt; see the notes after the results.", "values": {"mean_charges_e": {"Cs": 0.93, "Ga": 2.21, "Sn": 1.58, "F": -0.79}, "mean_basin_volumes_Å3": {"Cs": 35.9, "Ga": 6.5, "Sn": 24.2, "F": 15.6}}, "structure": {"cell": {"a": 5.413, "b": 5.116, "c": 8.002, "alpha": 86.31, "beta": 90.89, "gamma": 83.7}, "sites": [["Cs", "1a", 0, 0, 0], ["Ga", "1b", 0, 0, 0.5], ["Sn", "2i", 0.4481, 0.4897, 0.299], ["F", "2i", 0.0759, 0.7094, 0.3683], ["F", "2i", 0.2527, 0.17, 0.3825], ["F", "2i", 0.2383, 0.8638, 0.6684], ["F", "2i", 0.2898, 0.4261, 0.0783]], "relaxed_in": "r²SCAN", "starting_structure": "a calculated one from the Alexandria database"}, "ground_state": {"method": "r²SCAN", "program": "our DFT code", "energy_above_hull_meV_per_atom": 53, "magnetic_order": "none"}, "notes_on_the_results": {"notes": ["The remaining notes are on the crystal's structure and ground state.", "The crystal's relaxation moved far from the starting structure.", "Started from a learned potential's guess instead, DFT relaxes the crystal into another form, with space group P-1 and 18.58 Å³ per atom, which is 37 meV per atom lower, and which the energy above the hull doesn't count."]}, "run_times": {"this_property": ["Our DFT code, r²SCAN single point with Bader charges (12 atoms, 192 k-points): 15 s on 16 vCPUs (Intel Xeon)."]}}